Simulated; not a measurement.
{"formula": "Sc5Zr4Ag", "space_group": "P4/mmm", "property": "orbital make-up of the electronic states", "method": {"name": "r²SCAN, with Löwdin's projections of the states", "program": "our DFT code", "known_error": "In our tests on 61 crystals, our DFT code and VASP agreed within 0.05 eV on a centre and 1 point on a share nine times in ten, but another choice of orbitals often changes a share by 10 to 60% of itself, and typically moves a centre by 0.1 eV, or by 0.3 for an early metal's d and 0.7 for a metal's p."}, "notes": ["Our DFT code projects the states on free atoms' orbitals, made orthogonal by Löwdin's method, and our own script averages over energy, so counts and shares are approximate.", "A shell's centre is the mean energy of the middle 80% of its filled states, over all its element's atoms, and its marks are the means around their 10% and 90% points. Its count includes its share of the bonds, so a formally empty shell has one too.", "Energies are from the Fermi level, and states are counted down to −12 eV, or −17 for Sc 3d and Zr 4d. A shell may have gaps between its marks, so its centre is a mean and needn't be a level. Weight in a distant band can pull a mark far out, and the centre too.", "Densities of states are of both spins, and are converged to about 5%, except beside narrow peaks and in dips. Those at the Fermi level are averaged over about 0.1 eV, so beside a steep edge they take in its tail.", "The rest of the states lies in shells that aren't named, such as most elements' outer s, or in no orbital, as between the atoms. Most metals' empty p shells aren't projected on, so their neighbours' counts and shares take in part of that weight.", "The d shell of Sc is wide enough to take in part of the neighbours' states, so its weight in the filled states and at the Fermi level can be too high."], "caution": "The crystal's structure or ground state is in some doubt; see the notes after the results.", "structure": {"cell": {"a": 3.226, "c": 22.099}, "sites": [["Sc", "1a", 0, 0, 0], ["Sc", "2g", 0, 0, 0.2066], ["Sc", "2g", 0, 0, 0.4125], ["Zr", "2h", 0.5, 0.5, 0.1036], ["Zr", "2h", 0.5, 0.5, 0.312], ["Ag", "1d", 0.5, 0.5, 0.5]], "relaxed_in": "r²SCAN", "starting_structure": "a calculated one from the Alexandria database"}, "values": {"filled_shells": {"Sc 3d": {"electrons_per_atom": 1.8, "centre_eV": -1.07, "lower_mark_eV": -2.7, "upper_mark_eV": -0.2}, "Zr 4d": {"electrons_per_atom": 3.3, "centre_eV": -1.08, "lower_mark_eV": -2.3, "upper_mark_eV": -0.3}, "Ag 4d": {"electrons_per_atom": 9.8, "centre_eV": -5.18, "lower_mark_eV": -5.6, "upper_mark_eV": -4.6}}, "states_at_the_fermi_level_per_eV_per_atom": 1.06, "mean_states_per_eV_per_atom_in_ranges_from_the_fermi_level": {"−1.5 to 0 eV": 1.19, "−0.3 to 0 eV": 1.21, "0 to 0.3 eV": 1.06, "0 to 1.5 eV": 1.26}, "shares_at_the_fermi_level_percent": {"Sc 3d": 40, "Zr 4d": 39, "the rest": 21}, "states_at_the_fermi_level_per_eV_per_atom_of_its_element": {"Sc 3d": 0.84, "Zr 4d": 1.03, "Ag 4d": 0.034}}, "ground_state": {"method": "r²SCAN", "program": "our DFT code", "energy_above_hull_meV_per_atom": 55, "magnetic_order": "ferrimagnetic", "kind_of_order_is_decided_in_this_method": false}, "notes_on_the_results": {"notes": ["Within 1.5 eV of the Fermi level the density of states, per eV and atom and averaged over about 0.1 eV, is highest (1.48) at +1.00 eV. Within 1.5 eV of the Fermi level it is lowest (0.82) at the lower end of that range.", "The remaining notes are on the crystal's structure and ground state.", "DFT often gives a metal weak moments that the real one lacks, so this one's may not be real."]}, "run_times": {"this_property": ["Our DFT code, r²SCAN single point with density of states (10 atoms, 363 k-points, 1,200-point k-mesh for the density of states, spin-polarised): 49 s on 16 vCPUs (AMD EPYC)."]}}